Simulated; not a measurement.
{"material": "ScAl₃ on AlN(000-1)", "family": "contacts to nitride semiconductors", "design": {"semiconductor": "AlN", "face": "(000-1)", "contact": "ScAl3"}, "name": "ScAl₃ on AlN(000-1)", "semiconductor": "AlN", "semiconductor_face": "(000-1)", "contact": "ScAl3", "contact_structure": "Cu₃Au type", "contact_space_group": "Pm-3m", "spin": "none, so any magnetic order is left out", "terminating_element": null, "segregated_element": null, "method": "Periodic cells of alternating semiconductor and contact, each with two interfaces and its own orientation of the contact, which takes the strain. The learned potential PET-MAD chose each cell's endings and arrangement. Our DFT code then relaxed all but the semiconductor's middle in r²SCAN (PAW, 480 eV). A barrier joins r²SCAN's Fermi level to the bulk's HSE06 band edges through the electrostatic potential in that middle, with spin–orbit coupling in the valence edge. It is the named face's, and the interface energy is the mean of that face's and the opposite one's. The interface energy is against the bulk semiconductor and the strained contact, whose strain energy is the learned potential's, at the chemical potentials given, which are in the middle of any range that is left free, and against the pure element for any added atoms. That with no reservoir has each cell at the potentials that favour it least, of those that the two crystals allow. A relaxation has settled once its forces are under 0.12 eV/Å and the next step promises under 0.03 eV, or once they are under 0.35 eV/Å and two steps have gained under 0.03 eV.", "check_against_measurements": {"summary": "This method failed its comparison with measurements on such contacts. Against published electron barriers of 13 contacts on GaN and AlN, it was 1.16 eV off (root mean square), though studies of n-type and p-type layers differ by more than that among themselves. Within one study, the difference between two contacts was 1.00 eV off, which is worse than the 0.42 eV of predicting none. AlGaN₂, BN, most compounds and interface energies are unchecked. That comparison came before the search was made to favour stoichiometric faces, and a rerun of most of its cases was still worse than predicting none. The calculated gaps of GaN and AlN are 3.15 and 5.61 eV, against a measured 3.43 (Liu et al., MRS Proceedings) and 6.02 (Physical Review B 82, 075208, 2010). So these values are this method's, and aren't known to be a real contact's.", "properties": {}}, "notes": ["on this polar face the barrier is rough, as the potential's slope in the semiconductor's middle is followed in a straight line to the face", "every interface is clean and at 0 K; the search lets the outer 3 to 4 Å of each crystal mix, which for a reactive metal can take up most or all of the contact, as that may be only 11 Å thick", "the search is short and can miss the lowest arrangement, and the barriers have no image lowering or band bending", "the k-mesh is shifted to leave out the zone's centre, so states at a band's very edge aren't sampled; a negative barrier means that the Fermi level lies in the band, and its size is rough", "VASP supplied the band edges' small steps from the k-mesh to the true extrema, and the spin–orbit shift", "in choosing the cells, any more or less N than a stoichiometric face has was priced at whichever end of the semiconductor's range of chemical potentials favours it least", "the search could add or remove outer atoms, so the element that meets the contact needn't be the one that usually ends this face"], "electron_barrier_eV": 2.12, "hole_barrier_eV": 3.49, "hse06_band_gap_eV": 5.61, "interface_energy_J_per_m2": 1.87, "interface_energy_with_no_reservoir_J_per_m2": 2.08, "values_are": "means over the cells", "cells_without_a_result": 0, "barrier_standard_error_eV": 0.19, "barrier_standard_error_is": "from the 0.27 eV by which such a contact's cells usually scatter", "chemical_potentials_against_the_elements_eV": {"Al": -0.33, "N": -2.94, "Sc": -0.98}, "cells": [{"contact_face": "(100)", "contact_strains_percent": [-3.2, -6.9], "area_angstrom2": 75.2, "formula": "Al140N81Sc20", "electron_barrier_eV": 1.95, "hole_barrier_eV": 3.65, "interface_energy_J_per_m2": 1.78, "rough_electron_barrier_at_the_opposite_face_eV": 2.47, "k_mesh": [6, 2, 1], "largest_force_eV_per_angstrom": 0.106, "relaxation_settled": true, "thickest_mixed_layer_angstrom": 0.0, "contact_atoms": 79, "contact_atoms_over_3.6_angstrom_from_the_semiconductors": 60, "structure_from_the_learned_potential": {"lattice_angstrom": [[4.659, 2.69, 0.0], [-9.318, 10.759, 0.0], [-4.355, 5.227, 39.741]], "species": ["Al", "Al", "Al", "Al", "Al", "Al", "Al", "Al", "Al", "Al", "Al", "Al", "Sc", "Al", "Al", "Sc", "Sc", "Sc", "Sc", "Al", "Al", "Al", "Al", "Al", "Al", "Al", "Al", "Al", "Al", "N", "N", "N", "N", "N", "N", "N", "N", "N", "Al", "Al", "Al", "Al", "Al", "Al", "Al", "Al", "Al", "N", "N", "N", "N", "N", "N", "N", "N", "N", "Al", "Al", "Al", "Al", "Al", "Al", "Al", "Al", "Al", "N", "N", "N", "N", "N", "N", "N", "N", "N", "Al", "Al", "Al", "Al", "Al", "Al", "Al", "Al", "Al", "N", "N", "N", "N", "N", "N", "N", "N", "N", "Al", "Al", "Al", "Al", "Al", "Al", "Al", "Al", "Al", "N", "N", "N", "N", "N", "N", "N", "N", "N", "Al", "Al", "Al", "Al", "Al", "Al", "Al", "Al", "Al", "N", "N", "N", "N", "N", "N", "N", "N", "N", "Al", "Al", "Al", "Al", "Al", "Al", "Al", "Al", "Al", "N", "N", "N", "N", "N", "N", "N", "N", "N", "Al", "Al", "Al", "Al", "Al", "Al", "Al", "Al", "Al", "N", "N", "N", "N", "N", "N", "N", "N", "N", "Al", "Al", "Al", "Al", "Al", "Al", "Al", "Al", "Al", "N", "N", "N", "N", "N", "N", "N", "N", "N", "Al", "Al", "Al", "Al", "Al", "Al", "Al", "Al", "Al", "Sc", "Sc", "Sc", "Sc", "Sc", "Al", "Al", "Al", "Al", "Al", "Al", "Al", "Al", "Al", "Al", "Al", "Al", "Al", "Al", "Al", "Al", "Al", "Al", "Al", "Al", "Sc", "Sc", "Sc", "Sc", "Sc", "Al", "Al", "Al", "Al", "Al", "Al", "Al", "Al", "Al", "Al", "Al", "Al", "Al", "Al", "Al", "Sc", "Sc", "Sc", "Sc", "Sc"], "cartesian_positions_angstrom": [[0.118, 5.613, -14.831], [-1.274, 8.025, -14.83], [1.556, 3.214, -14.822], [-2.633, 10.471, -14.818], [-4.955, 9.151, -14.804], [-0.749, 1.862, -14.807], [-2.186, 4.298, -14.793], [-3.568, 6.688, -14.792], [-6.412, 11.536, -14.775], [-8.727, 10.172, -14.774], [2.057, 5.152, -12.904], [-5.361, 7.239, -12.899], [0.493, 7.434, -12.743], [-4.561, 11.041, -12.735], [1.078, 1.252, -12.728], [3.329, 2.74, -12.691], [-6.807, 9.557, -12.686], [-0.235, 3.728, -12.671], [-3.085, 8.665, -12.671], [-1.846, 6.087, -12.554], [-4.722, 8.039, -10.311], [-1.611, 2.648, -10.311], [-3.154, 10.754, -10.304], [1.53, 2.648, -10.304], [-0.026, 5.452, -10.285], [-1.495, 8.009, -10.28], [-6.181, 10.882, -10.204], [-9.193, 10.724, -10.201], [-3.045, 5.415, -10.124], [-0.034, 3.598, -9.803], [-3.107, 8.927, -9.801], [-6.251, 9.015, -9.762], [3.131, 3.526, -9.758], [1.544, 6.275, -9.647], [-4.661, 6.27, -9.642], [-4.622, 11.657, -9.563], [1.575, 0.926, -9.56], [-1.523, 6.291, -9.535], [-0.005, 3.593, -7.792], [-3.102, 8.957, -7.791], [-6.223, 8.98, -7.776], [3.113, 3.57, -7.775], [1.547, 6.268, -7.728], [-4.668, 6.276, -7.725], [-4.649, 11.652, -7.681], [1.556, 0.906, -7.68], [-1.545, 6.28, -7.664], [-1.54, 2.679, -7.22], [-4.662, 8.085, -7.219], [-3.085, 10.74, -7.194], [1.548, 2.716, -7.193], [0.008, 5.359, -7.165], [-1.566, 8.085, -7.165], [4.652, 2.694, -7.157], [-6.21, 10.749, -7.157], [-3.116, 5.372, -7.163], [-6.21, 10.752, -5.248], [-4.658, 8.076, -5.276], [-3.095, 10.751, -5.266], [-3.11, 5.376, -5.25], [-1.559, 8.078, -5.253], [-1.547, 2.686, -5.276], [0.006, 5.369, -5.253], [-0.004, 0.004, -5.248], [1.551, 2.702, -5.266], [1.554, 0.902, -4.696], [-6.21, 8.96, -4.689], [-4.652, 11.653, -4.696], [-4.661, 6.282, -4.694], [-3.112, 8.965, -4.688], [-3.101, 3.581, -4.694], [-1.551, 6.276, -4.696], [3.103, 3.589, -4.689], [-0.004, 3.581, -4.688], [1.553, 0.897, -2.781], [-6.212, 8.966, -2.781], [-4.659, 11.656, -2.781], [-4.659, 6.276, -2.781], [-3.106, 8.966, -2.781], [-3.106, 3.586, -2.781], [-1.553, 6.276, -2.781], [3.106, 3.586, -2.781], [0.0, 3.586, -2.781], [-6.212, 10.759, -2.193], [-4.659, 8.069, -2.193], [-3.106, 10.759, -2.193], [-3.106, 5.38, -2.193], [-1.553, 8.069, -2.193], [-1.553, 2.69, -2.193], [0.0, 5.38, -2.193], [0.0, 0.0, -2.193], [1.553, 2.69, -2.193], [-6.212, 10.759, -0.294], [-4.659, 8.069, -0.294], [-3.106, 10.759, -0.294], [-3.106, 5.38, -0.294], [-1.553, 8.069, -0.294], [-1.553, 2.69, -0.294], [0.0, 5.38, -0.294], [0.0, 0.0, -0.294], [1.553, 2.69, -0.294], [1.553, 0.897, 0.294], [-6.212, 8.966, 0.294], [-4.659, 11.656, 0.294], [-4.659, 6.276, 0.294], [-3.106, 8.966, 0.294], [-3.106, 3.586, 0.294], [-1.553, 6.276, 0.294], [3.106, 3.586, 0.294], [0.0, 3.586, 0.294], [1.553, 0.897, 2.193], [-6.212, 8.966, 2.193], [-4.659, 11.656, 2.193], [-4.659, 6.276, 2.193], [-3.106, 8.966, 2.193], [-3.106, 3.586, 2.193], [-1.553, 6.276, 2.193], [3.106, 3.586, 2.193], [0.0, 3.586, 2.193], [-6.212, 10.759, 2.781], [-4.659, 8.069, 2.781], [-3.106, 10.759, 2.781], [-3.106, 5.38, 2.781], [-1.553, 8.069, 2.781], [-1.553, 2.69, 2.781], [0.0, 5.38, 2.781], [0.0, 0.0, 2.781], [1.553, 2.69, 2.781], [-6.213, 10.762, 4.67], [-4.657, 8.069, 4.668], [-3.105, 10.759, 4.668], [-3.104, 5.377, 4.674], [-1.55, 8.067, 4.669], [-1.553, 2.689, 4.675], [0.002, 5.377, 4.675], [-0.001, 0.002, 4.673], [1.553, 2.692, 4.675], [1.55, 0.9, 5.282], [-6.211, 8.967, 5.272], [-4.659, 11.657, 5.276], [-4.657, 6.276, 5.278], [-3.103, 8.964, 5.273], [-3.105, 3.583, 5.293], [-1.551, 6.273, 5.282], [3.104, 3.588, 5.295], [-0.003, 3.584, 5.294], [-6.213, 8.97, 7.149], [-3.1, 8.962, 7.152], [-4.658, 11.654, 7.156], [-4.659, 6.282, 7.159], [-1.55, 6.272, 7.164], [1.549, 0.902, 7.164], [-0.006, 3.583, 7.181], [1.553, 6.272, 7.181], [3.105, 3.588, 7.184], [-3.102, 10.753, 7.763], [-6.216, 10.763, 7.769], [-4.66, 8.081, 7.772], [-3.109, 5.383, 7.784], [-1.545, 8.065, 7.778], [-4.654, 13.443, 7.79], [-0.002, 5.374, 7.8], [1.55, 2.693, 7.806], [-1.556, 2.688, 7.832], [-3.089, 10.737, 9.631], [-6.221, 10.766, 9.639], [-4.662, 8.108, 9.644], [-3.117, 5.408, 9.654], [-1.534, 8.062, 9.651], [-9.292, 10.732, 9.664], [-0.009, 5.372, 9.677], [1.553, 2.695, 9.684], [-1.558, 2.686, 9.723], [-6.237, 8.981, 10.257], [-4.65, 11.606, 10.259], [-3.08, 8.952, 10.262], [-4.666, 6.324, 10.263], [1.557, 0.902, 10.286], [-1.559, 6.27, 10.286], [1.521, 6.296, 10.3], [3.138, 3.56, 10.31], [-0.0, 3.586, 10.341], [-4.798, 6.593, 12.153], [-4.559, 11.308, 12.151], [-3.258, 3.89, 12.167], [-6.422, 9.145, 12.168], [3.254, 3.234, 12.174], [-2.931, 8.776, 12.173], [1.519, 1.011, 12.213], [-1.554, 6.157, 12.216], [0.01, 3.593, 12.268], [-4.674, 8.973, 14.32], [-8.408, 10.069, 14.344], [-0.94, 7.868, 14.354], [-1.801, 4.183, 14.425], [1.779, 3.005, 14.429], [-0.558, 1.702, 14.423], [0.535, 5.485, 14.435], [-2.342, 10.314, 14.397], [-3.275, 6.545, 14.418], [-6.076, 11.394, 14.42], [2.319, 4.937, 16.5], [1.353, 1.147, 16.496], [-5.157, 7.088, 16.461], [-1.383, 6.033, 16.5], [-4.189, 10.853, 16.459], [3.693, 2.492, 16.484], [-6.524, 9.518, 16.465], [-3.719, 4.689, 16.486], [-0.011, 3.593, 16.52], [-2.822, 8.425, 16.468], [-0.486, 1.701, 18.614], [-6.071, 11.385, 18.598], [-3.27, 6.555, 18.601], [0.463, 5.48, 18.619], [-2.341, 10.314, 18.588], [1.843, 3.044, 18.604], [-8.4, 10.04, 18.596], [-0.942, 7.9, 18.598], [-1.867, 4.138, 18.605], [-4.671, 8.969, 18.592], [2.317, 4.938, 20.716], [1.38, 1.165, 20.709], [-5.137, 7.087, 20.708], [-1.408, 6.015, 20.715], [-4.206, 10.851, 20.703], [3.712, 2.514, 20.709], [-6.537, 9.503, 20.704], [-3.736, 4.67, 20.715], [-0.013, 3.591, 20.718], [-2.804, 8.434, 20.708], [-0.476, 1.706, 22.826], [-6.071, 11.387, 22.776], [-3.27, 6.548, 22.797], [0.455, 5.476, 22.802], [-2.339, 10.315, 22.821], [1.852, 3.052, 22.817], [-8.402, 10.042, 22.822], [-0.941, 7.89, 22.831], [-1.877, 4.133, 22.834], [-4.67, 8.97, 22.813]]}, "structure_relaxed_in_r2scan": {"lattice_angstrom": [[4.659, 2.69, 0.0], [-9.318, 10.759, 0.0], [-4.384, 5.207, 39.636]], "species": ["Al", "Al", "Al", "Al", "Al", "Al", "Al", "Al", "Al", "Al", "Al", "Al", "Sc", "Al", "Al", "Sc", "Sc", "Sc", "Sc", "Al", "Al", "Al", "Al", "Al", "Al", "Al", "Al", "Al", "Al", "N", "N", "N", "N", "N", "N", "N", "N", "N", "Al", "Al", "Al", "Al", "Al", "Al", "Al", "Al", "Al", "N", "N", "N", "N", "N", "N", "N", "N", "N", "Al", "Al", "Al", "Al", "Al", "Al", "Al", "Al", "Al", "N", "N", "N", "N", "N", "N", "N", "N", "N", "Al", "Al", "Al", "Al", "Al", "Al", "Al", "Al", "Al", "N", "N", "N", "N", "N", "N", "N", "N", "N", "Al", "Al", "Al", "Al", "Al", "Al", "Al", "Al", "Al", "N", "N", "N", "N", "N", "N", "N", "N", "N", "Al", "Al", "Al", "Al", "Al", "Al", "Al", "Al", "Al", "N", "N", "N", "N", "N", "N", "N", "N", "N", "Al", "Al", "Al", "Al", "Al", "Al", "Al", "Al", "Al", "N", "N", "N", "N", "N", "N", "N", "N", "N", "Al", "Al", "Al", "Al", "Al", "Al", "Al", "Al", "Al", "N", "N", "N", "N", "N", "N", "N", "N", "N", "Al", "Al", "Al", "Al", "Al", "Al", "Al", "Al", "Al", "N", "N", "N", "N", "N", "N", "N", "N", "N", "Al", "Al", "Al", "Al", "Al", "Al", "Al", "Al", "Al", "Sc", "Sc", "Sc", "Sc", "Sc", "Al", "Al", "Al", "Al", "Al", "Al", "Al", "Al", "Al", "Al", "Al", "Al", "Al", "Al", "Al", "Al", "Al", "Al", "Al", "Al", "Sc", "Sc", "Sc", "Sc", "Sc", "Al", "Al", "Al", "Al", "Al", "Al", "Al", "Al", "Al", "Al", "Al", "Al", "Al", "Al", "Al", "Sc", "Sc", "Sc", "Sc", "Sc"], "cartesian_positions_angstrom": [[0.155, 5.617, -14.899], [-1.255, 8.052, -14.897], [1.571, 3.218, -14.897], [-2.626, 10.486, -14.892], [-4.94, 9.152, -14.871], [-0.74, 1.88, -14.87], [-2.151, 4.307, -14.847], [-3.542, 6.714, -14.843], [-6.388, 11.547, -14.844], [-8.709, 10.19, -14.844], [2.064, 5.16, -12.923], [-5.356, 7.247, -12.919], [0.516, 7.45, -12.848], [-4.56, 11.058, -12.758], [1.093, 1.253, -12.751], [3.345, 2.744, -12.789], [-6.801, 9.57, -12.786], [-0.216, 3.738, -12.728], [-3.072, 8.678, -12.732], [-1.815, 6.108, -12.592], [-4.72, 8.041, -10.327], [-1.611, 2.651, -10.327], [-3.142, 10.762, -10.33], [1.542, 2.657, -10.33], [-0.016, 5.463, -10.316], [-1.485, 8.013, -10.314], [-6.18, 10.867, -10.26], [-9.21, 10.735, -10.256], [-3.055, 5.41, -10.206], [-0.025, 3.603, -9.792], [-3.102, 8.934, -9.79], [-6.24, 9.005, -9.727], [3.125, 3.545, -9.722], [1.553, 6.277, -9.634], [-4.657, 6.279, -9.632], [-4.627, 11.658, -9.583], [1.571, 0.924, -9.582], [-1.536, 6.285, -9.556], [-0.006, 3.594, -7.826], [-3.102, 8.957, -7.825], [-6.222, 8.978, -7.798], [3.112, 3.572, -7.796], [1.548, 6.272, -7.75], [-4.665, 6.275, -7.75], [-4.652, 11.652, -7.721], [1.553, 0.905, -7.721], [-1.551, 6.277, -7.704], [-1.54, 2.682, -7.2], [-4.659, 8.086, -7.2], [-3.09, 10.741, -7.183], [1.545, 2.713, -7.182], [0.004, 5.362, -7.158], [-1.566, 8.081, -7.158], [4.653, 2.692, -7.15], [-6.213, 10.753, -7.15], [-3.116, 5.374, -7.145], [-6.211, 10.754, -5.262], [-4.659, 8.077, -5.288], [-3.098, 10.75, -5.28], [-3.111, 5.376, -5.26], [-1.56, 8.077, -5.267], [-1.546, 2.687, -5.288], [0.003, 5.37, -5.267], [-0.005, 0.003, -5.262], [1.549, 2.701, -5.28], [1.554, 0.903, -4.68], [-6.212, 8.962, -4.677], [-4.652, 11.653, -4.68], [-4.661, 6.283, -4.679], [-3.111, 8.965, -4.674], [-3.102, 3.58, -4.679], [-1.551, 6.278, -4.679], [3.102, 3.59, -4.677], [-0.003, 3.582, -4.673], [1.553, 0.897, -2.781], [-6.212, 8.966, -2.781], [-4.659, 11.656, -2.781], [-4.659, 6.276, -2.781], [-3.106, 8.966, -2.781], [-3.106, 3.586, -2.781], [-1.553, 6.276, -2.781], [3.106, 3.586, -2.781], [0.0, 3.586, -2.781], [-6.212, 10.759, -2.193], [-4.659, 8.069, -2.193], [-3.106, 10.759, -2.193], [-3.106, 5.38, -2.193], [-1.553, 8.069, -2.193], [-1.553, 2.69, -2.193], [0.0, 5.38, -2.193], [0.0, 0.0, -2.193], [1.553, 2.69, -2.193], [-6.212, 10.759, -0.294], [-4.659, 8.069, -0.294], [-3.106, 10.759, -0.294], [-3.106, 5.38, -0.294], [-1.553, 8.069, -0.294], [-1.553, 2.69, -0.294], [0.0, 5.38, -0.294], [0.0, 0.0, -0.294], [1.553, 2.69, -0.294], [1.553, 0.897, 0.294], [-6.212, 8.966, 0.294], [-4.659, 11.656, 0.294], [-4.659, 6.276, 0.294], [-3.106, 8.966, 0.294], [-3.106, 3.586, 0.294], [-1.553, 6.276, 0.294], [3.106, 3.586, 0.294], [0.0, 3.586, 0.294], [1.553, 0.897, 2.193], [-6.212, 8.966, 2.193], [-4.659, 11.656, 2.193], [-4.659, 6.276, 2.193], [-3.106, 8.966, 2.193], [-3.106, 3.586, 2.193], [-1.553, 6.276, 2.193], [3.106, 3.586, 2.193], [0.0, 3.586, 2.193], [-6.212, 10.759, 2.781], [-4.659, 8.069, 2.781], [-3.106, 10.759, 2.781], [-3.106, 5.38, 2.781], [-1.553, 8.069, 2.781], [-1.553, 2.69, 2.781], [0.0, 5.38, 2.781], [0.0, 0.0, 2.781], [1.553, 2.69, 2.781], [-6.211, 10.765, 4.681], [-4.656, 8.071, 4.678], [-3.103, 10.76, 4.679], [-3.103, 5.378, 4.684], [-1.548, 8.068, 4.679], [-1.551, 2.69, 4.685], [0.003, 5.378, 4.687], [0.001, 0.006, 4.684], [1.554, 2.694, 4.686], [1.553, 0.904, 5.275], [-6.209, 8.971, 5.261], [-4.655, 11.661, 5.266], [-4.655, 6.278, 5.268], [-3.1, 8.964, 5.263], [-3.102, 3.584, 5.284], [-1.549, 6.274, 5.273], [3.107, 3.591, 5.287], [-0.001, 3.585, 5.286], [-6.207, 8.975, 7.158], [-3.095, 8.962, 7.161], [-4.652, 11.658, 7.165], [-4.656, 6.284, 7.167], [-1.547, 6.273, 7.174], [1.555, 0.91, 7.178], [-0.001, 3.584, 7.193], [1.558, 6.274, 7.19], [3.112, 3.593, 7.196], [-3.096, 10.755, 7.734], [-6.21, 10.769, 7.742], [-4.655, 8.082, 7.748], [-3.108, 5.385, 7.762], [-1.54, 8.065, 7.756], [-4.649, 13.448, 7.77], [0.003, 5.375, 7.775], [1.558, 2.702, 7.788], [-1.553, 2.692, 7.817], [-3.081, 10.739, 9.628], [-6.21, 10.774, 9.639], [-4.659, 8.112, 9.65], [-3.119, 5.412, 9.658], [-1.529, 8.063, 9.66], [-9.279, 10.737, 9.674], [-0.007, 5.376, 9.675], [1.567, 2.707, 9.698], [-1.555, 2.693, 9.741], [-6.233, 8.99, 10.212], [-4.637, 11.61, 10.22], [-3.074, 8.953, 10.222], [-4.665, 6.329, 10.24], [1.569, 0.916, 10.242], [-1.557, 6.266, 10.241], [1.518, 6.304, 10.277], [3.155, 3.569, 10.297], [0.01, 3.595, 10.305], [-4.883, 6.618, 12.143], [-4.489, 11.301, 12.128], [-3.312, 3.929, 12.163], [-6.379, 9.225, 12.134], [3.296, 3.186, 12.179], [-2.984, 8.709, 12.142], [1.481, 1.008, 12.172], [-1.479, 6.136, 12.173], [0.022, 3.62, 12.232], [-4.678, 8.949, 14.254], [-8.419, 10.085, 14.275], [-0.96, 7.85, 14.284], [-1.795, 4.157, 14.354], [1.761, 3.004, 14.363], [-0.567, 1.694, 14.361], [0.531, 5.478, 14.363], [-2.357, 10.311, 14.216], [-3.284, 6.512, 14.265], [-6.076, 11.399, 14.267], [2.31, 4.928, 16.415], [1.353, 1.141, 16.41], [-5.173, 7.075, 16.352], [-1.396, 6.022, 16.407], [-4.192, 10.847, 16.346], [3.684, 2.48, 16.39], [-6.531, 9.516, 16.352], [-3.727, 4.682, 16.384], [-0.019, 3.583, 16.447], [-2.833, 8.406, 16.357], [-0.492, 1.693, 18.507], [-6.078, 11.378, 18.48], [-3.284, 6.547, 18.481], [0.451, 5.47, 18.506], [-2.351, 10.304, 18.464], [1.838, 3.038, 18.488], [-8.406, 10.029, 18.469], [-0.955, 7.893, 18.47], [-1.881, 4.127, 18.488], [-4.68, 8.962, 18.448], [2.31, 4.926, 20.581], [1.374, 1.159, 20.58], [-5.145, 7.081, 20.565], [-1.423, 6.008, 20.577], [-4.212, 10.84, 20.559], [3.707, 2.507, 20.574], [-6.544, 9.492, 20.566], [-3.75, 4.66, 20.577], [-0.022, 3.584, 20.588], [-2.817, 8.431, 20.565], [-0.487, 1.702, 22.68], [-6.075, 11.382, 22.648], [-3.287, 6.544, 22.663], [0.441, 5.464, 22.67], [-2.349, 10.304, 22.672], [1.845, 3.04, 22.655], [-8.404, 10.036, 22.678], [-0.954, 7.879, 22.667], [-1.896, 4.129, 22.671], [-4.683, 8.966, 22.643]]}}, {"contact_face": "(110)", "contact_strains_percent": [1.4, -6.9], "area_angstrom2": 66.8, "formula": "Al110N72Sc16", "electron_barrier_eV": 2.28, "hole_barrier_eV": 3.32, "interface_energy_J_per_m2": 1.95, "rough_electron_barrier_at_the_opposite_face_eV": 2.16, "k_mesh": [6, 2, 1], "largest_force_eV_per_angstrom": 0.085, "relaxation_settled": true, "thickest_mixed_layer_angstrom": 0.0, "contact_atoms": 54, "contact_atoms_over_3.6_angstrom_from_the_semiconductors": 41, "structure_from_the_learned_potential": {"lattice_angstrom": [[4.659, 2.69, 0.0], [-6.212, 10.759, 0.0], [-2.165, 3.601, 36.844]], "species": ["Al", "Sc", "Al", "Al", "Sc", "Sc", "Al", "Al", "Al", "Al", "Al", "Al", "Sc", "Sc", "Al", "Sc", "Al", "Al", "Al", "Al", "Al", "Al", "Al", "Al", "Al", "Al", "N", "N", "N", "N", "N", "N", "N", "N", "Al", "Al", "Al", "Al", "Al", "Al", "Al", "Al", "N", "N", "N", "N", "N", "N", "N", "N", "Al", "Al", "Al", "Al", "Al", "Al", "Al", "Al", "N", "N", "N", "N", "N", "N", "N", "N", "Al", "Al", "Al", "Al", "Al", "Al", "Al", "Al", "N", "N", "N", "N", "N", "N", "N", "N", "Al", "Al", "Al", "Al", "Al", "Al", "Al", "Al", "N", "N", "N", "N", "N", "N", "N", "N", "Al", "Al", "Al", "Al", "Al", "Al", "Al", "Al", "N", "N", "N", "N", "N", "N", "N", "N", "Al", "Al", "Al", "Al", "Al", "Al", "Al", "Al", "N", "N", "N", "N", "N", "N", "N", "N", "Al", "Al", "Al", "Al", "Al", "Al", "Al", "Al", "N", "N", "N", "N", "N", "N", "N", "N", "Al", "Al", "Al", "Al", "Al", "Al", "Al", "Al", "N", "N", "N", "N", "N", "N", "N", "N", "Sc", "Al", "Al", "Sc", "Sc", "Sc", "Al", "Al", "Al", "Al", "Al", "Al", "Al", "Al", "Al", "Sc", "Sc", "Sc", "Al", "Al", "Al", "Al", "Al", "Al", "Al", "Al", "Al", "Sc", "Sc", "Sc", "Al", "Al", "Al", "Al", "Al", "Al"], "cartesian_positions_angstrom": [[-4.893, 11.498, -15.554], [-2.568, 12.838, -15.56], [-2.817, 7.893, -15.456], [-0.769, 4.342, -15.456], [1.549, 5.706, -15.428], [-0.476, 9.216, -15.426], [-0.853, 1.824, -14.125], [-5.042, 9.075, -14.117], [-2.702, 10.424, -14.071], [1.489, 3.172, -14.072], [-0.683, 6.751, -13.85], [-2.997, 5.421, -13.632], [-4.888, 11.506, -12.664], [-2.952, 8.111, -12.587], [-2.556, 12.848, -12.651], [-0.64, 4.11, -12.586], [1.623, 5.565, -12.517], [-0.562, 9.348, -12.511], [1.558, 2.718, -10.386], [-3.073, 10.747, -10.381], [-3.057, 5.409, -10.25], [-0.023, 10.701, -10.205], [3.04, 5.383, -10.203], [-1.636, 13.399, -10.223], [0.081, 5.456, -10.174], [-1.441, 8.104, -10.167], [-4.684, 11.638, -9.815], [-0.014, 3.602, -9.756], [-3.095, 8.945, -9.752], [-1.518, 6.298, -9.665], [3.057, 3.592, -9.641], [-1.568, 11.607, -9.638], [1.575, 6.358, -9.548], [0.084, 8.947, -9.541], [-4.668, 11.65, -7.814], [-0.002, 3.584, -7.768], [-3.109, 8.966, -7.766], [-1.547, 6.28, -7.718], [3.088, 3.584, -7.739], [-1.562, 11.641, -7.737], [1.565, 6.302, -7.67], [0.03, 8.963, -7.666], [4.658, 2.688, -7.215], [1.537, 2.671, -7.211], [-3.128, 10.754, -7.21], [0.005, 5.37, -7.178], [-1.557, 8.078, -7.176], [-1.54, 2.687, -7.176], [-4.653, 8.082, -7.172], [-3.078, 5.393, -7.113], [-4.658, 8.08, -5.256], [-3.116, 10.76, -5.276], [1.564, 8.074, -5.224], [-1.557, 8.074, -5.253], [3.115, 5.374, -5.258], [0.003, 5.372, -5.254], [0.002, 0.0, -5.281], [1.549, 2.68, -5.276], [-1.561, 11.657, -4.703], [1.548, 0.894, -4.696], [-0.002, 8.972, -4.689], [-3.107, 8.972, -4.689], [1.558, 6.27, -4.689], [-1.541, 6.282, -4.68], [3.103, 3.578, -4.704], [0.004, 3.581, -4.69], [-1.553, 11.656, -2.781], [1.553, 0.897, -2.781], [0.0, 8.966, -2.781], [-3.106, 8.966, -2.781], [1.553, 6.276, -2.781], [-1.553, 6.276, -2.781], [3.106, 3.586, -2.781], [0.0, 3.586, -2.781], [-4.659, 8.069, -2.193], [-3.106, 10.759, -2.193], [1.553, 8.069, -2.193], [-1.553, 8.069, -2.193], [3.106, 5.38, -2.193], [0.0, 5.38, -2.193], [0.0, 0.0, -2.193], [1.553, 2.69, -2.193], [-4.659, 8.069, -0.294], [-3.106, 10.759, -0.294], [1.553, 8.069, -0.294], [-1.553, 8.069, -0.294], [3.106, 5.38, -0.294], [0.0, 5.38, -0.294], [0.0, 0.0, -0.294], [1.553, 2.69, -0.294], [-1.553, 11.656, 0.294], [1.553, 0.897, 0.294], [0.0, 8.966, 0.294], [-3.106, 8.966, 0.294], [1.553, 6.276, 0.294], [-1.553, 6.276, 0.294], [3.106, 3.586, 0.294], [0.0, 3.586, 0.294], [-1.553, 11.656, 2.193], [1.553, 0.897, 2.193], [0.0, 8.966, 2.193], [-3.106, 8.966, 2.193], [1.553, 6.276, 2.193], [-1.553, 6.276, 2.193], [3.106, 3.586, 2.193], [0.0, 3.586, 2.193], [-4.659, 8.069, 2.781], [-3.106, 10.759, 2.781], [1.553, 8.069, 2.781], [-1.553, 8.069, 2.781], [3.106, 5.38, 2.781], [0.0, 5.38, 2.781], [0.0, 0.0, 2.781], [1.553, 2.69, 2.781], [-4.662, 8.073, 4.672], [-3.112, 10.76, 4.675], [1.561, 8.074, 4.664], [-1.55, 8.077, 4.666], [3.109, 5.374, 4.672], [0.009, 5.378, 4.666], [-0.006, -0.004, 4.681], [1.551, 2.684, 4.675], [-1.56, 11.648, 5.293], [1.546, 0.893, 5.293], [0.008, 8.967, 5.276], [-3.107, 8.963, 5.282], [1.559, 6.283, 5.275], [-1.541, 6.282, 5.267], [3.097, 3.584, 5.293], [-0.002, 3.587, 5.283], [-1.515, 6.297, 7.135], [1.577, 6.292, 7.149], [0.022, 8.978, 7.152], [-3.117, 8.967, 7.164], [-0.003, 3.579, 7.164], [1.532, 0.886, 7.185], [3.079, 3.575, 7.186], [-1.577, 11.638, 7.185], [-1.533, 8.084, 7.766], [0.029, 5.392, 7.767], [-3.057, 5.407, 7.765], [4.632, 2.674, 7.784], [3.097, 5.383, 7.789], [-0.003, 10.749, 7.789], [1.52, 2.678, 7.811], [-3.134, 10.736, 7.81], [-2.938, 5.478, 9.616], [-1.532, 8.131, 9.622], [0.078, 5.371, 9.624], [4.611, 2.663, 9.656], [3.083, 5.389, 9.67], [-0.008, 10.728, 9.67], [1.456, 2.666, 9.709], [-3.18, 10.689, 9.707], [3.027, 3.583, 10.23], [-1.598, 11.59, 10.23], [-0.076, 3.634, 10.332], [1.486, 0.861, 10.33], [0.095, 8.939, 10.325], [-3.109, 8.88, 10.332], [1.592, 6.382, 10.346], [-1.396, 6.357, 10.357], [0.187, 7.299, 11.658], [-1.824, 11.749, 12.084], [3.054, 3.307, 12.088], [-1.046, 4.2, 12.241], [-3.108, 7.88, 12.295], [1.357, 0.806, 12.497], [1.337, 3.28, 14.041], [-3.117, 5.438, 14.038], [-2.742, 10.349, 14.07], [-0.927, 1.942, 14.133], [-0.829, 6.762, 14.144], [-5.033, 9.054, 14.154], [-0.862, 4.35, 15.379], [-2.924, 7.921, 15.414], [1.248, 0.771, 15.438], [3.576, 2.105, 15.574], [1.469, 5.699, 15.578], [-0.59, 9.267, 15.604], [-0.728, 6.808, 16.982], [-2.786, 10.395, 16.982], [1.36, 3.216, 16.959], [-3.048, 5.469, 16.958], [-5.121, 9.051, 17.019], [-0.97, 1.871, 16.981], [-0.594, 9.275, 18.476], [3.558, 2.099, 18.464], [1.48, 5.69, 18.427], [-2.926, 7.934, 18.418], [1.233, 0.747, 18.418], [-0.849, 4.341, 18.383], [-3.058, 5.476, 19.883], [-5.114, 9.049, 19.933], [-0.964, 1.857, 19.883], [-0.74, 6.822, 19.898], [-2.793, 10.391, 19.938], [1.36, 3.197, 19.887]]}, "structure_relaxed_in_r2scan": {"lattice_angstrom": [[4.659, 2.69, 0.0], [-6.212, 10.759, 0.0], [-2.17, 3.595, 36.814]], "species": ["Al", "Sc", "Al", "Al", "Sc", "Sc", "Al", "Al", "Al", "Al", "Al", "Al", "Sc", "Sc", "Al", "Sc", "Al", "Al", "Al", "Al", "Al", "Al", "Al", "Al", "Al", "Al", "N", "N", "N", "N", "N", "N", "N", "N", "Al", "Al", "Al", "Al", "Al", "Al", "Al", "Al", "N", "N", "N", "N", "N", "N", "N", "N", "Al", "Al", "Al", "Al", "Al", "Al", "Al", "Al", "N", "N", "N", "N", "N", "N", "N", "N", "Al", "Al", "Al", "Al", "Al", "Al", "Al", "Al", "N", "N", "N", "N", "N", "N", "N", "N", "Al", "Al", "Al", "Al", "Al", "Al", "Al", "Al", "N", "N", "N", "N", "N", "N", "N", "N", "Al", "Al", "Al", "Al", "Al", "Al", "Al", "Al", "N", "N", "N", "N", "N", "N", "N", "N", "Al", "Al", "Al", "Al", "Al", "Al", "Al", "Al", "N", "N", "N", "N", "N", "N", "N", "N", "Al", "Al", "Al", "Al", "Al", "Al", "Al", "Al", "N", "N", "N", "N", "N", "N", "N", "N", "Al", "Al", "Al", "Al", "Al", "Al", "Al", "Al", "N", "N", "N", "N", "N", "N", "N", "N", "Sc", "Al", "Al", "Sc", "Sc", "Sc", "Al", "Al", "Al", "Al", "Al", "Al", "Al", "Al", "Al", "Sc", "Sc", "Sc", "Al", "Al", "Al", "Al", "Al", "Al", "Al", "Al", "Al", "Sc", "Sc", "Sc", "Al", "Al", "Al", "Al", "Al", "Al"], "cartesian_positions_angstrom": [[-4.887, 11.5, -15.548], [-2.562, 12.846, -15.515], [-2.812, 7.904, -15.477], [-0.762, 4.341, -15.476], [1.56, 5.698, -15.412], [-0.474, 9.233, -15.41], [-0.846, 1.83, -14.084], [-5.034, 9.086, -14.076], [-2.685, 10.427, -14.032], [1.497, 3.19, -14.037], [-0.677, 6.756, -13.884], [-2.996, 5.418, -13.663], [-4.875, 11.519, -12.663], [-2.931, 8.082, -12.615], [-2.545, 12.857, -12.631], [-0.654, 4.142, -12.612], [1.609, 5.59, -12.514], [-0.545, 9.321, -12.507], [1.576, 2.727, -10.419], [-3.057, 10.762, -10.412], [-3.06, 5.411, -10.279], [-0.02, 10.705, -10.256], [3.044, 5.383, -10.253], [-1.638, 13.4, -10.256], [0.096, 5.457, -10.208], [-1.436, 8.112, -10.199], [-4.687, 11.638, -9.817], [-0.01, 3.599, -9.754], [-3.095, 8.953, -9.751], [-1.509, 6.3, -9.669], [3.068, 3.602, -9.643], [-1.551, 11.615, -9.642], [1.582, 6.353, -9.543], [0.079, 8.956, -9.537], [-4.669, 11.649, -7.848], [-0.004, 3.58, -7.801], [-3.112, 8.965, -7.798], [-1.548, 6.278, -7.746], [3.087, 3.586, -7.763], [-1.56, 11.639, -7.762], [1.563, 6.301, -7.687], [0.026, 8.964, -7.683], [4.657, 2.688, -7.204], [1.537, 2.671, -7.203], [-3.129, 10.755, -7.202], [0.002, 5.368, -7.168], [-1.561, 8.076, -7.166], [-1.541, 2.687, -7.162], [-4.654, 8.082, -7.159], [-3.081, 5.394, -7.105], [-4.659, 8.08, -5.264], [-3.118, 10.759, -5.288], [1.563, 8.074, -5.232], [-1.56, 8.073, -5.263], [3.114, 5.374, -5.266], [0.0, 5.371, -5.264], [0.0, 0.0, -5.291], [1.546, 2.679, -5.289], [-1.563, 11.657, -4.692], [1.547, 0.893, -4.687], [-0.003, 8.971, -4.679], [-3.108, 8.972, -4.678], [1.556, 6.27, -4.679], [-1.542, 6.282, -4.669], [3.101, 3.578, -4.693], [0.004, 3.582, -4.679], [-1.553, 11.656, -2.781], [1.553, 0.897, -2.781], [0.0, 8.966, -2.781], [-3.106, 8.966, -2.781], [1.553, 6.276, -2.781], [-1.553, 6.276, -2.781], [3.106, 3.586, -2.781], [0.0, 3.586, -2.781], [-4.659, 8.069, -2.193], [-3.106, 10.759, -2.193], [1.553, 8.069, -2.193], [-1.553, 8.069, -2.193], [3.106, 5.38, -2.193], [0.0, 5.38, -2.193], [0.0, 0.0, -2.193], [1.553, 2.69, -2.193], [-4.659, 8.069, -0.294], [-3.106, 10.759, -0.294], [1.553, 8.069, -0.294], [-1.553, 8.069, -0.294], [3.106, 5.38, -0.294], [0.0, 5.38, -0.294], [0.0, 0.0, -0.294], [1.553, 2.69, -0.294], [-1.553, 11.656, 0.294], [1.553, 0.897, 0.294], [0.0, 8.966, 0.294], [-3.106, 8.966, 0.294], [1.553, 6.276, 0.294], [-1.553, 6.276, 0.294], [3.106, 3.586, 0.294], [0.0, 3.586, 0.294], [-1.553, 11.656, 2.193], [1.553, 0.897, 2.193], [0.0, 8.966, 2.193], [-3.106, 8.966, 2.193], [1.553, 6.276, 2.193], [-1.553, 6.276, 2.193], [3.106, 3.586, 2.193], [0.0, 3.586, 2.193], [-4.659, 8.069, 2.781], [-3.106, 10.759, 2.781], [1.553, 8.069, 2.781], [-1.553, 8.069, 2.781], [3.106, 5.38, 2.781], [0.0, 5.38, 2.781], [0.0, 0.0, 2.781], [1.553, 2.69, 2.781], [-4.664, 8.074, 4.683], [-3.113, 10.76, 4.687], [1.56, 8.074, 4.673], [-1.551, 8.078, 4.677], [3.108, 5.373, 4.683], [0.008, 5.378, 4.676], [-0.008, -0.004, 4.695], [1.55, 2.684, 4.688], [-1.561, 11.649, 5.286], [1.545, 0.893, 5.284], [0.008, 8.968, 5.264], [-3.108, 8.964, 5.27], [1.559, 6.284, 5.262], [-1.542, 6.283, 5.253], [3.096, 3.584, 5.286], [-0.003, 3.587, 5.27], [-1.517, 6.297, 7.138], [1.578, 6.291, 7.155], [0.023, 8.98, 7.16], [-3.118, 8.967, 7.172], [-0.004, 3.578, 7.172], [1.529, 0.884, 7.2], [3.078, 3.575, 7.202], [-1.578, 11.639, 7.202], [-1.533, 8.086, 7.733], [0.028, 5.393, 7.732], [-3.059, 5.406, 7.738], [4.63, 2.674, 7.772], [3.097, 5.384, 7.766], [-0.003, 10.751, 7.768], [1.518, 2.676, 7.786], [-3.136, 10.736, 7.787], [-2.943, 5.474, 9.617], [-1.529, 8.125, 9.613], [0.071, 5.377, 9.613], [4.609, 2.663, 9.677], [3.079, 5.397, 9.678], [-0.004, 10.725, 9.68], [1.453, 2.668, 9.717], [-3.179, 10.687, 9.718], [3.022, 3.592, 10.193], [-1.593, 11.584, 10.197], [-0.075, 3.643, 10.286], [1.488, 0.863, 10.287], [0.087, 8.936, 10.28], [-3.1, 8.876, 10.292], [1.581, 6.374, 10.298], [-1.405, 6.354, 10.3], [0.203, 7.307, 11.65], [-1.817, 11.777, 12.066], [3.07, 3.304, 12.064], [-0.984, 4.19, 12.278], [-3.088, 7.921, 12.322], [1.359, 0.811, 12.481], [1.36, 3.271, 14.035], [-3.102, 5.431, 14.004], [-2.736, 10.372, 14.059], [-0.921, 1.926, 14.131], [-0.818, 6.754, 14.11], [-5.038, 9.067, 14.153], [-0.857, 4.341, 15.385], [-2.921, 7.917, 15.409], [1.249, 0.77, 15.432], [3.574, 2.104, 15.566], [1.469, 5.699, 15.528], [-0.582, 9.256, 15.538], [-0.722, 6.808, 16.95], [-2.78, 10.387, 16.955], [1.359, 3.222, 16.941], [-3.046, 5.465, 16.924], [-5.113, 9.038, 16.99], [-0.976, 1.878, 16.964], [-0.588, 9.269, 18.433], [3.559, 2.096, 18.444], [1.482, 5.69, 18.401], [-2.919, 7.925, 18.387], [1.232, 0.749, 18.384], [-0.847, 4.347, 18.357], [-3.055, 5.467, 19.857], [-5.114, 9.043, 19.905], [-0.97, 1.867, 19.861], [-0.73, 6.816, 19.873], [-2.787, 10.39, 19.907], [1.361, 3.206, 19.865]]}}], "notes_on_the_results": {"notes": ["the search could add or remove atoms at the chemical potentials given, as if from a reservoir, and the interface energy includes what that gained; had the two crystals been their only source, with pure elements left over, the same cells would give 2.08 J/m², or less if those elements reacted in turn"]}, "run_times": ["structure search with the learned potential PET-MAD, 3 runs (76 to 241 atoms): 316 to 724 s each on 16 vCPUs (Intel Xeon).", "r²SCAN relaxation in our DFT code, 2 runs (198 to 241 atoms): 175 to 829 s each on 16 vCPUs (AMD EPYC, Intel Xeon).", "r²SCAN single point in our DFT code (241 atoms): 802 s on 16 vCPUs (AMD EPYC).", "r²SCAN single point in our DFT code (198 atoms): 147 s on 16 vCPUs (Intel Xeon)."]}